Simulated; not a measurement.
{"material": "amorphous Hf₅₅Zr₂₉Si₁₆ oxide", "family": "amorphous high-κ oxides", "design": {"base": "Hf", "second": "Zr", "second_percent": 29, "third": "Si", "third_percent": 16, "fourth": null, "fourth_percent": 0, "nitrogen": 0}, "nominal_atomic_percent": {"Hf": 18.33, "O": 66.67, "Si": 5.33, "Zr": 9.67}, "method": "The learned potential PET-MAD-S 1.6 cooled 6 melts of about 100 atoms (starting temperature 4200 to 4500 K) at 93 to 99 K/ps, with its pressure corrected to DFT's, to 45% of their starting temperature, and then to 300 K in a few ps. r²SCAN+rVV10 then relaxed each glass's atoms and volume at 0 K. Springs kept the hot anions from pairing. So fast a quench leaves more disorder than a real glass has, and the composition may really crystallise or unmix. VASP then calculated the cells in r²SCAN+rVV10 at one k-point, without spin. A cell counts as relaxed if no force is over 0.15 eV/Å. A learned potential proposes how the ions follow a strain or a field, and directions in which it slides are pinned. That can leave one cell's modulus a fifth too high. The moduli are Voigt's averages, an upper bound. Neighbours are counted within 1.32 times the cation's usual distance to its three nearest anions, and their means are over the cations. The mean bond length averages each kind of bond's median. The formation energy is from the elements' crystals and molecules, whose runs had their own cutoff and k-meshes, with no correction. The electrons' responses are plain r²SCAN's. The spectrum is of independent electrons on a finer mesh, with the empty bands raised by HSE06's shift. Tauc's line is fitted where α is 30,000 to 200,000 per cm, and no gap is given where it ends well below the cells' lowest transitions. The index is at 633 nm, from ε∞ in a finite field, with that spectrum's dispersion.", "check_against_measurements": {"summary": "Against measurements on dense films and bulk glasses of oxides and oxynitrides, this method's mean error, and its root-mean-square error in a change, were: density 1% low and 5% (45 cases); Young's modulus 18% low and 21% (29 cases); index 1% high and 3% (34 cases); dielectric constant κ 3% low and 37% (76 cases); Tauc gap 13% low and 23% (31 cases, and 1 with no value). Over amorphous materials of all sorts, they were 1% high and 2% for 50 bond lengths, and 1% high and 13% for 53 coordination numbers. No formation energy or thermal conductivity was compared.", "properties": {"density": {"bar": "met", "least_change_taken_as_resolved": "12%"}, "Young's modulus": {"bar": "missed, with an error in a change of 21% (23% among films), against a bar of 11% and 64% for predicting no change", "least_change_taken_as_resolved": "26%"}, "refractive index": {"bar": "missed, with an error in a change of 4.1% among films, against a bar of 3.5% and 19% for predicting no change", "least_change_taken_as_resolved": "7%"}, "dielectric constant κ": {"bar": "missed, with an error in a change of 37% (45% among films), against a bar of 15% and 90% for predicting no change", "least_change_taken_as_resolved": "57%"}, "Tauc gap": {"bar": "missed, with an error in a change of 23%, against a bar of 9% and 39% for predicting no change", "least_change_taken_as_resolved": "26%"}, "mean bond length": {"bar": "missed, with an error in a change of 2.7% among films, against a bar of 2% and 22% for predicting no change", "least_change_taken_as_resolved": "4%"}, "mean coordination number": {"bar": "missed, with an error in a change of 13% (15% among films), against a bar of 10% and 69% for predicting no change", "least_change_taken_as_resolved": "17%"}}}, "density_g_per_cm3": {"mean": 7.181, "standard_error": 0.107, "cells": 6}, "youngs_modulus_gpa": {"mean": 136.025, "standard_error": 9.062, "cells": 6}, "refractive_index": {"mean": 2.048, "standard_error": 0.014, "cells": 4}, "static_dielectric_constant": {"mean": 17.686, "standard_error": 0.672, "cells": 4}, "tauc_gap_ev": {"mean": 5.349, "standard_error": 0.009, "cells": 4}, "mean_coordination": {"mean": 6.045, "standard_error": 0.073, "cells": 6}, "mean_bond_length_angstrom": {"mean": 2.064, "standard_error": 0.003, "cells": 6}, "formation_energy_ev_per_atom": {"mean": -3.571, "standard_error": 0.007, "cells": 6}, "reuss_lower_bound_on_youngs_modulus_gpa": 122.333, "neighbours": {"Hf": {"O": {"number": 6.464, "median_distance_angstrom": 2.113}}, "O": {"Hf": {"number": 1.778, "median_distance_angstrom": 2.113}, "Si": {"number": 0.328, "median_distance_angstrom": 1.635}, "Zr": {"number": 0.918, "median_distance_angstrom": 2.121}}, "Si": {"O": {"number": 4.094, "median_distance_angstrom": 1.635}}, "Zr": {"O": {"number": 6.328, "median_distance_angstrom": 2.121}}}, "spectrum": {"note": "Near and below the gap it includes the defect states that so fast a quench leaves.", "photon_energy_ev": [4.3, 4.8, 5.3, 5.8, 6.3, 6.8, 7.3, 7.8, 8.3], "epsilon_2": [0.0, 0.0, 0.03, 0.317, 1.173, 2.487, 3.543, 4.407, 4.846]}, "notes_on_the_results": {"remarks": ["HSE06's highest filled and lowest empty levels at Γ, which may be a defect's, lie 5.15, 5.20, 5.07, 5.03 eV apart in the cells. It puts the six levels on each side of the gap 1.15 eV further apart, on average, than r²SCAN does.", "Tauc's line is fitted to the cells' mean r²SCAN spectrum of independent electrons, raised by that much, where α is 30,000 to 200,000 cm⁻¹. α first reaches 10,000 cm⁻¹ at 5.50 eV and 100,000 cm⁻¹ at 6.15 eV.", "The cells' own indices are 2.080, 2.019, 2.030, 2.061, and those cells' mean density is 7.255 g/cm³."]}, "run_times": ["melt and quench on the learned potential PET-MAD-S 1.6 (with VASP's single points, to correct its pressure), 6 runs (99 to 102 atoms): 8,318 to 9,343 s each on 4 vCPUs (AMD EPYC).", "r²SCAN+rVV10 relaxation in VASP, 6 runs (99 to 102 atoms): 233 to 593 s each on 16 vCPUs (AMD EPYC, Intel Xeon).", "r²SCAN response to a field in VASP, 4 runs (99 to 102 atoms): 880 to 2,900 s each on 16 vCPUs (AMD EPYC, Intel Xeon).", "r²SCAN+rVV10 force constants in VASP, 4 runs (99 to 102 atoms): 787 to 856 s each on 16 vCPUs (AMD EPYC).", "r²SCAN+rVV10 elastic constants in VASP, 6 runs (99 to 102 atoms): 743 to 1,085 s each on 16 vCPUs (AMD EPYC, Intel Xeon).", "HSE06 levels in VASP, 4 runs (99 to 102 atoms): 174 to 294 s each on 16 vCPUs (AMD EPYC, Intel Xeon).", "r²SCAN optical spectrum in VASP, 4 runs (99 to 102 atoms): 533 to 935 s each on 16 vCPUs (AMD EPYC, Intel Xeon)."]}